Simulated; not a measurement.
{"formula": "PaMoO5", "space_group": "C2/c", "property": "altermagnetism and spin splitting", "method": {"name": "r²SCAN", "program": "dft", "known_error": "Its classing of a given order agreed with a second analysis for all 137 antiferromagnets in our tests, so it is as sure as the calculated order and structure."}, "notes": ["These values belong to the calculated collinear order, which may well not be the real one, and another order would have others.", "In the calculated order, spins are opposed in half of the Mo–Mo pairs at 3.79 Å and in 3/4 at 5.45 Å. The real crystal's pattern can be another.", "The values leave out spin–orbit coupling.", "The remaining notes are on the crystal's structure and ground state.", "Few compounds of Pa have been made, so a missing competing phase is likelier than usual.", "r²SCAN can choose the wrong magnetic order, or give one to a crystal that really has none."], "caution": "The crystal's structure or ground state is in some doubt; see the notes after the results.", "structure": {"cell": {"a": 8.813, "b": 6.427, "c": 7.574, "beta": 115.43}, "sites": [["Pa", "4e", 0, 0.4536, 0.25], ["Mo", "4a", 0, 0, 0], ["O", "4e", 0, 0.0676, 0.25], ["O", "8f", 0.0122, 0.2977, 0.9687], ["O", "8f", 0.2453, 0.025, 0.626]], "relaxed_in": "r²SCAN", "starting_structure": "a calculated one from the Alexandria database"}, "values": {"is_altermagnet": false, "largest_spin_moment_within_a_sphere_μB": 0.45}, "ground_state": {"method": "r²SCAN", "program": "dft", "energy_above_hull_meV_per_atom": 57, "magnetic_order": "antiferromagnetic"}, "notes_on_the_results": {"notes": ["It isn't an altermagnet, since a translation takes one spin's atoms to the other's, which makes the two spins' bands the same at every k-point. None of the orders that were searched is one.", "The remaining notes are on the crystal's structure and ground state.", "The crystal lies 57 meV per atom above another structure of this formula, one built by analogy with a form of UNbO₅, in space group Pcca.", "In its magnetic order, a distortion shifts atoms by up to 0.05 Å, which is averaged out in the structure that is given.", "Without a U, the gap in r²SCAN of a compound with moments on an open d shell can be several times too narrow."]}}